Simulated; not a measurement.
{"formula": "RbLiInI3", "space_group": "P2_1/m", "property": "orbital make-up of the electronic states", "method": {"name": "r²SCAN+rVV10, with Löwdin's projections of the states", "program": "our DFT code", "known_error": "In our tests on 61 crystals, our DFT code and VASP agreed within 0.05 eV on a centre and 1 point on a share nine times in ten, but another choice of orbitals often changes a share by 10 to 60% of itself, and typically moves a centre by 0.1 eV, or by 0.3 for an early metal's d and 0.7 for a metal's p."}, "notes": ["Our DFT code projects the states on free atoms' orbitals, made orthogonal by Löwdin's method, and our own script averages over energy, so counts and shares are approximate.", "A shell's centre is the mean energy of the middle 80% of its filled states, over all its element's atoms, and its marks are the means around their 10% and 90% points. Its count includes its share of the bonds, so a formally empty shell has one too.", "Energies are from the valence-band top, and states are counted down to −17 eV. A shell may have gaps between its marks, so its centre is a mean and needn't be a level. Weight in a distant band can pull a mark far out, and the centre too.", "The shares of the highest filled and the lowest empty state are means over any states that are degenerate with them. Those within 0.3 eV can differ, since a flatter band nearby can outweigh that state.", "The rest of the states lies in shells that aren't named, such as most elements' outer s, or in no orbital, as between the atoms. Most metals' empty p shells aren't projected on, so their neighbours' counts and shares take in part of that weight.", "These states are calculated without spin–orbit coupling, which would split I 5p, In 5p and Rb 4p.", "The remaining notes are on the crystal's structure and ground state.", "The gap of a halide in r²SCAN+rVV10 is typically 25 to 35% too narrow, by our tests."], "structure": {"cell": {"a": 10.502, "b": 4.69, "c": 10.596, "beta": 96.12}, "sites": [["Rb", "2e", 0.1486, 0.25, 0.1979], ["Li", "2e", 0.0928, 0.25, 0.5945], ["In", "2e", 0.6297, 0.25, 0.1739], ["I", "2e", 0.1226, 0.25, 0.8512], ["I", "2e", 0.6072, 0.25, 0.8717], ["I", "2e", 0.8286, 0.25, 0.518]], "relaxed_in": "r²SCAN+rVV10", "starting_structure": "a calculated one from the Alexandria database"}, "values": {"filled_shells": {"Rb 4p": {"electrons_per_atom": 6.0, "centre_eV": -10.68, "lower_mark_eV": -10.8, "upper_mark_eV": -10.6}, "In 5s": {"electrons_per_atom": 1.9, "centre_eV": -2.56, "lower_mark_eV": -4.2, "upper_mark_eV": -0.1}, "In 5p": {"electrons_per_atom": 1.0, "centre_eV": null, "lower_mark_eV": null, "upper_mark_eV": -1.0}, "I 5p": {"electrons_per_atom": 5.5, "centre_eV": -1.96, "lower_mark_eV": -3.1, "upper_mark_eV": -1.0}}, "shares_within_0.3_eV_of_the_valence_band_top_percent": {"I 5p": 56, "In 5s": 37, "In 5p": 4, "the rest": 2}, "shares_within_0.3_eV_of_the_conduction_band_bottom_percent": {"In 5p": 74, "I 5p": 6, "In 5s": 1, "the rest": 19}, "shares_of_the_highest_filled_state_percent": {"I 5p": 57, "In 5s": 37, "In 5p": 4, "the rest": 2}, "shares_of_the_lowest_empty_state_percent": {"In 5p": 70, "I 5p": 5, "In 5s": 1, "the rest": 24}}, "ground_state": {"method": "r²SCAN+rVV10", "program": "our DFT code", "energy_above_hull_meV_per_atom": 50, "magnetic_order": "none"}, "notes_on_the_results": {"notes": ["Part of In 5p lies far down, among the s bands, which pull its lower mark down to −12.0 eV, and can pull its centre too, which comes out at −3.28 eV, so neither is given as a value.", "The highest energy at which Rb 4p holds most of the states is −10.56 eV, and the next band begins 6.30 eV above that."]}, "run_times": {"this_property": ["Our DFT code, r²SCAN+rVV10 single point with density of states (12 atoms, 54 k-points, 432-point k-mesh for the density of states): 1.8 min on 16 vCPUs (Intel Xeon)."]}}